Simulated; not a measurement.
{"formula": "RbBi2", "space_group": "Fd-3m", "property": "sound speeds, the Debye temperature, and rough estimates of the thermal conductivity", "method": {"name": "Christoffel's equation for sound, starting from the crystal as relaxed in vdW-DF3-opt2", "program": "VASP 6.6.1", "run_in": "vdW-DF3-opt2", "by_quantity": ["Debye temperature, longitudinal speed of sound, transverse speed of sound: vdW-DF3-opt2, from the elastic constants"], "in_general": "The elastic constants, from strained cells in the ground state's own method, give the speeds and the Debye temperature. Cahill's model gives the conductivity of a glass, and Slack's formula a rough one for the crystal, with no scattering calculated and the anharmonicity guessed from Poisson's ratio. In our test on 51 measured crystals, with r²SCAN's elastic constants, Slack's was typically off by a factor of 2.6, either way. The ground state's own program gives the stresses. Our own scripts fit the elastic constants to them, and apply the published formulas."}, "structure": {"origin_choice": 2, "cell": {"a": 9.555}, "sites": [["Rb", "8a", 0.125, 0.125, 0.125], ["Bi", "16d", 0.5, 0.5, 0.5]], "relaxed_in": "vdW-DF3-opt2", "starting_structure": "a calculated one from the Materials Project"}, "values": {"longitudinal_sound_speed_of_a_polycrystal_in_km/s": 2.46, "shear_sound_speed_of_a_polycrystal_in_km/s": 1.17, "Debye_mean_of_the_sound_speeds_in_km/s": 1.32, "highest_sound_speed_in_any_direction_in_km/s": 2.48, "lowest_sound_speed_in_any_direction_in_km/s": 1.16, "acoustic_impedance_of_a_polycrystal_in_MRayl": 18.9, "Debye_temperature_from_the_elastic_constants_in_K": 118, "least_lattice_thermal_conductivity_at_300_K_by_Cahill's_model_in_W/(m_K)": 0.24, "lattice_thermal_conductivity_at_300_K_by_Slack's_formula_in_W/(m_K)": null}, "notes_on_the_results": {"notes": ["Sound, from the elastic constants by VASP's vdW-DF3-opt2: in a polycrystal 2.46 km/s lengthwise and 1.17 in shear, from a bulk modulus of 32.5 GPa, a shear modulus of 10.5 GPa and a density of 7.67 g/cm³. Its acoustic impedance is 18.9 MRayl.", "The three waves' speeds in km/s are 2.48, 1.16 and 1.16 along a. Over all directions they range from 1.16 to 2.48.", "Debye temperature: 118 K, from a mean speed of 1.32 km/s, which is over the single crystal's directions and weights the slowest waves most.", "Cahill's model gives 0.24 W/(m K) at 300 K for the conductivity that its lattice would have as a glass, which is roughly the least that it could have.", "In vdW-DF3-opt2 it is a metal, whose electrons carry and scatter heat, so Slack's estimate is left out."]}, "run_times": {"this_calculation": ["The learned potential PET-OMat, finite-difference Hessian to precondition DFT's relaxation, 2 runs (6 atoms): 10 s each on 4 vCPUs (AMD EPYC).", "VASP, vdW-DF3-opt2 relaxation in a fixed cell for the elastic constants, 2 runs (6 atoms, 10×10×10 k-mesh, 2 steps): 8.2 to 8.7 min each on 16 vCPUs (AMD EPYC).", "Together these used 4.5 vCPU-hours."]}}